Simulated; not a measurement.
{"formula": "Cs3SbS3", "space_group": "P2_13", "property": "refractive index and optical absorption", "method": {"name": "r²SCAN+rVV10 by independent particles, moved to HSE06's gap, without excitons, local fields, phonons or spin–orbit coupling", "program": "dft", "known_error": "In our tests on 54 crystals with direct gaps over 1.2 eV, it missed the refractive index measured below the gap by 3% on average, while Abbe numbers were about a quarter too high, and absorption near the edge was often only half the measured."}, "notes": ["If p, d or f levels of Sb form a band edge, spin–orbit coupling mixes them, which can brighten a weak or forbidden transition, though not one that parity forbids.", "The onsets share the error of HSE06's gap. In our tests on 150 semiconductors to which it gave 1 to 4 eV, HSE06 missed the measured gap by 0.3 eV on average, and was up to about 1 eV too narrow in ionic ones.", "Coordinates of k are in the reciprocal axes of the conventional cell.", "The remaining notes are on the crystal's structure and ground state.", "The gap in r²SCAN+rVV10 is typically 20 to 30% too narrow, by our tests."], "caution": "The crystal's structure or ground state is in some doubt; see the notes after the results.", "structure": {"cell": {"a": 10.214}, "sites": [["Cs", "4a", 0.0595, 0.0595, 0.0595], ["Cs", "4a", 0.5636, 0.5636, 0.5636], ["Cs", "4a", 0.8197, 0.8197, 0.8197], ["Sb", "4a", 0.279, 0.279, 0.279], ["S", "12b", 0.0515, 0.2582, 0.3467]], "relaxed_in": "r²SCAN+rVV10", "starting_structure": "a calculated one from the Materials Project"}, "values": {"refractive_index_at_long_wavelengths": 2.0, "electronic_permittivity": 3.98, "refractive_index_at_589_nm": 2.09, "abbe_number": 14, "onset_of_direct_absorption_at_1_per_μm_eV": 3.6, "onset_above_band_gap_eV": 0.07, "onset_of_direct_absorption_at_10_per_μm_eV": 3.6, "direct_absorption_at_589_nm_per_μm": 0, "efficiency_of_an_ideal_solar_cell_0.5_μm_thick_by_direct_absorption_percent": 0.9}, "ground_state": {"method": "r²SCAN+rVV10", "program": "dft", "energy_above_hull_meV_per_atom": 0, "magnetic_order": "none"}, "notes_on_the_results": {"notes": ["Every transition is moved up by 0.59 eV, which makes the least direct gap 3.60 eV, as in HSE06. The band gap in HSE06 is 3.53 eV, and without phonons nothing is absorbed between the two.", "The transition across r²SCAN+rVV10's least direct gap, at a point near k = (0.33, 0, 0), is weak: its Kane energy 2|p|²/m is 0.26 eV, as a mean over polarisations. Several states lie at each end, and the Kane energy is summed over those at one end. The first transition at that point whose mean Kane energy is 1 eV or more lies 0.52 eV higher. But absorption is strong just above that gap, so the transition across the least direct gap doesn't describe the edge.", "Up to 11 eV, the mean ε₂, smoothed, has peaks of 3.8 at 4.2 eV, 6.3 at 6.5 eV and 6.1 at 7.0 eV.", "The remaining notes are on the crystal's structure and ground state.", "Learned potentials relaxed some other structures of this formula and put them higher, and DFT didn't calculate them, so one may still be lower."]}, "run_times": {"this_property": ["HSE06 single point with band energies (28 atoms, 3×3×3 k-mesh, bands at 4 k-points): 2.0 min on 32 vCPUs (AMD EPYC).", "r²SCAN+rVV10 single point with independent-particle optics, 2 runs (28 atoms, 3×3×3 k-mesh): 49 s (1 k-point for the optics, 70 empty bands) and 7.5 min (178 empty bands) on 16 vCPUs (AMD EPYC).", "Together these used 3.3 vCPU-hours."]}}